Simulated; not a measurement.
{"formula": "Sr2MgIn", "space_group": "Fm-3m", "property": "Bader charges", "method": {"name": "r²SCAN, with Bader's analysis of the density", "program": "our DFT code", "known_error": "In our tests on over 100 crystals, our DFT code's and VASP's mean charges of an element differed by 0.01 e in the median, and by about 0.3 e at most, in perchlorates, where our DFT code's match a calculation with all the electrons."}, "notes": ["A Bader charge is not an oxidation state: in a salt it's usually smaller, and in an alloy it also counts how the atoms share the space.", "Our own script averages the atoms' charges, and gives any maximum of the density on a bond between two like atoms of a non-metal or metalloid to those atoms.", "Electrons between the atoms, as in an electride, count as an atom's unless the density has a maximum there."], "values": {"mean_charges_e": {"Sr": 1.22, "Mg": -0.56, "In": -1.89}, "mean_basin_volumes_Å3": {"Sr": 23.3, "Mg": 37.3, "In": 54.0}}, "structure": {"cell": {"a": 8.203}, "sites": [["Sr", "8c", 0.25, 0.25, 0.25], ["Mg", "4a", 0, 0, 0], ["In", "4b", 0.5, 0.5, 0.5]], "relaxed_in": "r²SCAN", "starting_structure": "a calculated one from the Materials Project"}, "ground_state": {"method": "r²SCAN", "program": "our DFT code", "energy_above_hull_meV_per_atom": 36, "magnetic_order": "none"}, "notes_on_the_results": {"notes": ["The remaining notes are on the crystal's structure and ground state.", "The crystal lies 36 meV per atom above another structure of this formula, one built by analogy with a form of Ba₂MgIn, in space group Cmcm."]}, "run_times": {"this_property": ["Our DFT code, r²SCAN single point with Bader charges (4 atoms, 12×12×12 k-mesh): 10 s on 4 vCPUs (AMD EPYC)."]}}